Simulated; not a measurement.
{"formula": "Ba8Pd3Ag", "space_group": "R-3m", "property": "magnetic moments under pressure", "method": {"name": "r²SCAN+rVV10, from cells of slightly less and more volume with the shape and atoms relaxed, at 0 K", "program": "dft", "known_error": "In our tests of r²SCAN on three strongly magnetic metals, the net moment's fall with pressure was within 12% of the measured one in two of them, but three times too small in YFe₂, and in 29 crystals whose d ln m/d ln V was 1 or more, another meta-GGA found no magnetic order in half, and typically differed by a factor of two in the rest."}, "notes": ["Its molecules, chains or layers are only weakly bound to one another, so the modulus, and any slope per GPa, is rough."], "caution": "The crystal's structure or ground state is in some doubt; see the notes after the results.", "structure": {"cell": {"a": 9.299, "c": 21.782}, "sites": [["Ba", "6c", 0, 0, 0.246], ["Ba", "18h", 0.1598, 0.8402, 0.0873], ["Pd", "9d", 0.5, 0, 0.5], ["Ag", "3b", 0, 0, 0.5]], "relaxed_in": "r²SCAN+rVV10", "starting_structure": "a calculated one from the Alexandria database"}, "values": {"log_moment_slope_with_log_volume": -1.3, "hydrostatic_bulk_modulus_GPa": 12.4}, "ground_state": {"method": "r²SCAN+rVV10", "program": "dft", "energy_above_hull_meV_per_atom": 19, "magnetic_order": "ferromagnetic", "kind_of_order_is_decided_in_this_method": false}, "notes_on_the_results": {"notes": ["With 2% less and more volume (steps of 0.02 in ln V), and the shape and atoms relaxed, in the same magnetic order, the pressure changes by +0.26 and −0.24 GPa, which is a bulk modulus of 12.4 GPa. Each 1% of volume changes a by 0.18% and c by 0.64%.", "The integral of the spin density's size, which is 0.16 μB per atom, changes by +2.25% when squeezed and by −2.95% when stretched, so d ln m/d ln V is −1.30. The net moment changes by +0.014 and −0.021 μB per formula unit.", "The remaining notes are on the crystal's structure and ground state.", "The magnetic order is undecided, since no order with opposed spins was tried. DFT often gives a metal weak moments that the real one lacks, so this one's may not be real."]}, "run_times": {"this_property": ["r²SCAN+rVV10 relaxation in a fixed cell, 5 runs (12 atoms, 243 k-points, spin-polarised): from 24 s (1 step) to 73 s (3 steps) on 16 vCPUs (AMD EPYC), summing to 4.1 min."]}}